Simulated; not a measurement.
{"formula": "Mg3ZnTe4", "space_group": "P-43m", "property": "point defect", "of": {"defect": "Te vacancy"}, "method": {"name": "DD-RSH-CAM supercell at one k-point, with the atoms held where r²SCAN+rVV10 left them after a search in PBEsol, and corrected for its size", "program": "VASP 6.6.1, with our DFT code for the band gap and the permittivities, and pydefect 0.10.1 for the correction", "known_error": "Seven anion vacancies' levels were 0.2 eV from measured ones on average."}, "notes": ["Charges from +2 to −2 were calculated, in a supercell of 48 atoms whose images lie 11.0 Å apart. There, at one k-point, VASP relaxed 13 defect structures with PBEsol, and then, with r²SCAN+rVV10, the best at each charge that the defect held. A relaxation stops, often at its first step in the second functional, once it is predicted to gain under 4 meV more in the first or 8 meV in the second, and that gain is counted. One that runs out of steps may have up to 50 meV left. The size correction (after Kumagai and Oba) uses a static permittivity of 8.0.", "Only the nearest neighbours are listed, so longer bonds may be left out.", "The remaining notes are on the crystal's structure and ground state.", "The gap in r²SCAN+rVV10 is typically 20 to 30% too narrow, by our tests.", "With spin–orbit coupling a gap in r²SCAN+rVV10 is usually too narrow, so it needn't be nearer the real one than the gap without."], "caution": "Some of these results are doubtful; see the notes after them.", "structure": {"cell": {"a": 6.351}, "sites": [["Mg", "3c", 0, 0.5, 0.5], ["Zn", "1a", 0, 0, 0], ["Te", "4e", 0.242, 0.242, 0.242]], "relaxed_in": "r²SCAN+rVV10", "starting_structure": "a calculated one from the Alexandria database"}, "values": {"host_band_gap_eV": 3.47, "stable_charges": [2, 0, -1, -2], "transition_levels": [{"charges": "+2/0", "above_valence_band_eV": 1.81, "below_conduction_band_eV": 1.66}, {"charges": "0/-1", "above_valence_band_eV": 2.89, "below_conduction_band_eV": 0.58}, {"charges": "-1/-2", "above_valence_band_eV": 3.0, "below_conduction_band_eV": 0.48}]}, "ground_state": {"method": "r²SCAN+rVV10", "program": "our DFT code", "energy_above_hull_meV_per_atom": 15, "magnetic_order": "none"}, "notes_on_the_results": {"notes": ["VASP then ran DD-RSH-CAM on five of the defect's structures and on the perfect cell, with the atoms held. Those are the states that were stable in r²SCAN or might become so, and the hybrid hasn't tested any other charge. The valence-band top is the perfect cell's highest level, moved by r²SCAN's step from its k-point to the true top, and the gap of 3.5 eV is DD-RSH-CAM's by our DFT code. These values leave out spin–orbit coupling, which narrows the ground state's gap by 0.26 eV. DD-RSH-CAM's share of exact exchange falls from 100% at short range to 18% at long range, which is the inverse of the crystal's electronic permittivity, and is half way between at 0.4 Å.", "As the Fermi level rises through the gap, the defect's charge goes from +2 to 0, then −1, then −2. (+2/0) lies 1.81 eV above the valence-band top and 1.66 eV below the conduction-band bottom. It takes more than one electron at once (negative U), and there the charge +1 lies 0.19 eV higher. (0/−1) lies 2.89 eV above the valence-band top and 0.58 eV below the conduction-band bottom. (−1/−2) lies 3.00 eV above the valence-band top and 0.48 eV below the conduction-band bottom.", "Counting from the valence-band top, the study from r²SCAN+rVV10's energies, in HSE06's gap of 2.8 eV, has (+2/0) at 1.38 eV; (0/−1) at 2.39 eV; (−1/−2) at 2.63 eV. That puts (+2/0) 1.44 eV, (0/−1) 0.43 eV and (−1/−2) 0.19 eV below HSE06's conduction-band bottom.", "At a charge of +2, its nearest Zn (at first 2.66 Å away) moves about 0.7 Å outwards, and its 3 nearest Mg (at first 2.78 Å away) move about 0.65 Å outwards. At a charge of 0, its nearest Zn (at first 2.66 Å away) moves about 0.65 Å outwards, and its 3 nearest Mg (at first 2.78 Å away) move about 0.55 Å inwards. At a charge of −1, with one unpaired electron, its nearest Zn (at first 2.66 Å away) moves about 0.7 Å inwards, and its 3 nearest Mg (at first 2.78 Å away) move by 0.5 to 0.7 Å inwards. At a charge of −2, one Zn atom nearby moves 1.0 Å, and then has 1 Mg at 2.70 Å and 2 Te at 2.87 Å.", "The charge −1 is stable by only 0.05 eV, which is within this method's error, so it may not be stable at all."]}, "run_times": {"this_property": ["Our DFT code, r²SCAN DFPT permittivity and Born charges with their ground state (8 atoms, 54 k-points, 96-point k-mesh for the field's response in a reduced basis): 2.1 min on 4 vCPUs (AMD EPYC).", "Our DFT code, RPA@r²SCAN dielectric matrix at one q-point with its ground state (8 atoms, 4 k-points, 1,069 empty bands, 150 eV screening cutoff): 32 s on 16 vCPUs (AMD EPYC).", "Our DFT code, DD-RSH-CAM single point (8 atoms, 32 k-points): 13 s on 16 vCPUs (AMD EPYC).", "Our DFT code, r²SCAN single point, 2 runs (8 atoms): 4 s (32 k-points) and 30 s (256 k-points) on 4 vCPUs (Intel Xeon).", "Our DFT code, r²SCAN single point with band energies, 3 runs (8 atoms): from 7 s (32 k-points, bands at 4 k-points) to 11 s (32 k-points, bands at 19 k-points) on 4 vCPUs (Intel Xeon), summing to 25 s.", "Our DFT code, HSE06 single point (8 atoms, 32 k-points): 23 s on 16 vCPUs (Intel Xeon).", "Our DFT code, r²SCAN DFPT Γ-point phonons, permittivity and Born charges with their ground state (8 atoms, 54 k-points, 96-point k-mesh for the field's response in a reduced basis): 14 min on 4 vCPUs (Intel Xeon).", "pydefect, finite-size charge corrections, 18 runs: 2 s each on 4 vCPUs, summing to 36 s.", "Its runs, timed or not, include those on the perfect crystal, and the semilocal search for the defect's structures."]}}